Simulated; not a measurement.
{"formula": "Ba2La2MgTi3O12", "space_group": "R-3m", "property": "elastic stiffness", "method": {"name": "r²SCAN, from the stresses under small strains with the atoms relaxed, at 0 K", "program": "dft", "known_error": "In our tests of r²SCAN on semiconductors and insulators without moments, the bulk modulus was typically 6% from the measured one (167 crystals), and the shear modulus 4%, mostly too high (57)."}, "notes": ["The remaining notes are on the crystal's structure and ground state.", "The gap in r²SCAN is typically 20 to 30% too narrow, by our tests."], "caution": "Some of these results are doubtful; see the notes after them.", "values": {"bulk_modulus_GPa": null, "shear_modulus_GPa": null, "young_modulus_GPa": null, "poisson_ratio": null, "elastically_stable": null, "elastic_constants_GPa": null, "density_g_per_cm3": 6.09}, "structure": {"cell": {"a": 5.631, "c": 27.176}, "sites": [["Ba", "6c", 0, 0, 0.1244], ["La", "6c", 0, 0, 0.3739], ["Mg", "3a", 0, 0, 0], ["Ti", "3b", 0, 0, 0.5], ["Ti", "6c", 0, 0, 0.2526], ["O", "18h", 0.158, 0.842, 0.7068], ["O", "18h", 0.1618, 0.8382, 0.4565]], "relaxed_in": "r²SCAN", "starting_structure": "a calculated one from the Materials Project"}, "ground_state": {"method": "r²SCAN", "program": "dft", "energy_above_hull_meV_per_atom": 23, "magnetic_order": "none"}, "notes_on_the_results": {"notes": ["A strain of about 1% moves atoms by up to 0.26 Å, and that cell ends about 2 meV per atom below the relaxed crystal. So the crystal is unstable, or only a small barrier keeps it from a lower structure, and there are no reliable elastic constants. Atoms of the site O1, counting that element's sites in the structure's order, move furthest, one of them roughly along [1−21], under the strain ε₃ = +1%, ε₄ = +0.7%, ε₅ = −1.3% (x along a and y in the plane of a and b).", "A linear fit to the stresses all the same gives, in GPa, C₁₁ = 258, C₁₂ = 124, C₁₃ = 82.5, C₃₃ = 317, C₄₄ = 88.4, C₁₄ = 12.7 (atoms relaxed under strains of about 1%, x along a and y in the plane of a and b). Hill's mean of those gives a bulk modulus of 157 GPa and a shear modulus of 82.4 GPa. These numbers may be far off, and don't count as results.", "That fit includes the lower structure's stress, so its numbers aren't this crystal's.", "The remaining notes are on the crystal's structure and ground state.", "Another structure of this formula, one from the Materials Project in space group P-1, lies 14 meV per atom below the crystal."]}, "run_times": {"this_property": ["r²SCAN relaxation in a fixed cell for the elastic constants, 3 runs (20 atoms, 108 k-points, 9 steps): 5 s each on one H100 GPU, summing to 14 s.", "r²SCAN relaxation in a fixed cell for the elastic constants (20 atoms, 108 k-points, 9 steps): 39 s on 16 vCPUs (AMD EPYC).", "Together these used 10 vCPU-minutes and 14 s of an H100."]}}